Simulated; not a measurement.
{"formula": "Cs2CaCl4", "space_group": "I4/mmm", "property": "refractive index and optical absorption", "method": {"name": "r²SCAN+rVV10 by independent particles, moved to HSE06's gap, without excitons, local fields, phonons or spin–orbit coupling", "program": "dft", "known_error": "In our tests on 54 crystals with direct gaps over 1.2 eV, it missed the refractive index measured below the gap by 3% on average, while Abbe numbers were about a quarter too high, and absorption near the edge was often only half the measured."}, "notes": ["The onsets rest on HSE06's gap, which is too narrow in such halides, and leave out excitons, which lower a real edge and so take back part of that error. In our tests on five, that gap lay from 1.5 eV under the measured edge of absorption to 0.3 above it.", "The remaining notes are on the crystal's structure and ground state.", "The gap of a halide in r²SCAN+rVV10 is typically 25 to 35% too narrow, by our tests."], "values": {"refractive_index_at_long_wavelengths": 1.62, "electronic_permittivity": 2.62, "refractive_index_at_589_nm": 1.64, "refractive_index_at_589_nm_by_polarisation": {"across c": 1.63, "along c": 1.64}, "birefringence_at_long_wavelengths": 0.007, "birefringence_at_589_nm": 0.007, "abbe_number": 48, "onset_of_direct_absorption_at_1_per_μm_eV": 6.63, "onset_above_band_gap_eV": 0.11, "onset_of_direct_absorption_at_10_per_μm_eV": 7.31, "direct_absorption_at_589_nm_per_μm": 0, "efficiency_of_an_ideal_solar_cell_0.5_μm_thick_by_direct_absorption_percent": 0.0}, "structure": {"cell": {"a": 5.329, "c": 17.151}, "sites": [["Cs", "4e", 0, 0, 0.3568], ["Ca", "2a", 0, 0, 0], ["Cl", "4c", 0, 0.5, 0], ["Cl", "4e", 0, 0, 0.1584]], "relaxed_in": "r²SCAN+rVV10", "starting_structure": "a calculated one from the Materials Project"}, "ground_state": {"method": "r²SCAN+rVV10", "program": "dft", "energy_above_hull_meV_per_atom": 7, "magnetic_order": "none"}, "notes_on_the_results": {"notes": ["Every transition is moved up by 0.77 eV, which makes the least direct gap 6.62 eV, as in HSE06. The band gap in HSE06 is 6.52 eV, and without phonons nothing is absorbed between the two.", "The transition across r²SCAN+rVV10's least direct gap, at Γ, is allowed: its Kane energy 2|p|²/m is 5.72 eV, as a mean over polarisations (5.8 across c and 5.5 along c). That is summed over the 3 transitions within about 0.03 eV of the lowest.", "Up to 14 eV, the mean ε₂, smoothed by 0.1 eV, has peaks of 3.4 at 7.8 eV, 3.5 at 9.2 eV, 3.5 at 10.3 eV and 3.0 at 13.6 eV."]}, "run_times": {"this_property": ["HSE06 single point with band energies (7 atoms, 32 k-points, bands at 3 k-points): 6 s on 16 vCPUs (AMD EPYC).", "r²SCAN+rVV10 single point with independent-particle optics (7 atoms, 64 k-points, 79 bands, k·p interpolation between the k-points): 20 s on 4 vCPUs (AMD EPYC).", "r²SCAN+rVV10 single point with independent-particle optics (7 atoms, 64 k-points, 1 k-point for the optics, 31 empty bands): 13 s on 4 vCPUs (AMD EPYC).", "Together these used 3.8 vCPU-minutes."]}}